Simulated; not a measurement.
{"material": "Sr on InP(110)", "family": "semiconductors under one contact", "design": {"semiconductor": "InP", "face": "(110)", "contact": "Sr"}, "name": "Sr on InP(110)", "semiconductor": "InP", "semiconductor_face": "(110)", "contact": "Sr", "contact_structure": "fcc", "contact_space_group": "Fm-3m", "spin": "none, so any magnetic order is left out", "terminating_element": null, "segregated_element": null, "method": "Periodic cells of alternating semiconductor and contact, each with two interfaces and its own orientation of the contact, which takes the strain. The learned potential PET-MAD chose each cell's endings and arrangement. Our DFT code then relaxed all but the semiconductor's middle in r²SCAN (PAW, 480 eV). A barrier joins r²SCAN's Fermi level to the bulk's HSE06 band edges through the electrostatic potential in that middle, with spin–orbit coupling in the valence edge. It and the interface energy are means of the cell's two interfaces. The interface energy is against the bulk semiconductor and the strained contact, whose strain energy is the learned potential's, at the chemical potentials given, and against the pure element for any added atoms. A relaxation has settled once its forces are under 0.12 eV/Å and the next step promises under 0.03 eV, or once they are under 0.35 eV/Å and two steps have gained under 0.03 eV.", "check_against_measurements": {"summary": "The calculated electron barriers were compared with 84 published values, for cleanly laid metals and a few silicides on 16 semiconductors, and their difference between two semiconductors under one contact was 0.42 eV off (root mean square), or 0.38 eV without two partly finished cases. Diamond, SiC, GaN and ZnO were then set aside, as their barriers had been 0.6 to 1.2 eV off in separate checks of changing the contact, and on the other eleven it was 0.30 eV off, against 0.58 eV for predicting none, with barriers that were 0.16 eV too low on average, and nearly 0.4 eV on ZnS, ZnTe and CdTe. The difference between two contacts on one III–V crystal was worse than predicting none, and so was that between two nitrides or other such compounds on Si or Ge. On Ge, counting a later comparison, six of the seven contacts that were calculated under 0.35 eV measure 0.49 to 0.60. The ordered alloys, InAs, GaSb, AlSb, AlP, BP, BAs, BeTe, CdSe, the polar faces of CdS, compound contacts on any of these but Si and Ge, hole barriers, interface energies and the effect of changing the face are unchecked.", "properties": {"electron barrier": {"bar": "missed, with an error in a change of 0.42 eV, against a bar of 0.40 and 1.50 for predicting no change, once two partly finished cases are counted", "least_change_taken_as_resolved": "0.45 eV"}}, "failed": {"a barrier's change between two contacts on one III–V crystal": "an error in a change of 0.22 eV, against a bar of 0.40 and 0.17 for predicting no change", "a barrier's change between two nitrides or other such compounds on Si or Ge": "an error in a change of 0.36 eV, against a bar of 0.40 and 0.26 for predicting no change"}}, "notes": ["every interface is clean and at 0 K; the search lets the outer 3 to 4 Å of each crystal mix, which for a reactive metal can take up most or all of the contact, as that may be only 11 Å thick", "the search is short and can miss the lowest arrangement, and the barriers have no image lowering or band bending", "the k-mesh is shifted to leave out the zone's centre, so states at a band's very edge aren't sampled; a negative barrier means that the Fermi level lies in the band, and its size is rough", "VASP supplied the band edges' small steps from the k-mesh to the true extrema, and the spin–orbit shift"], "caution": "Some of these results are doubtful; see the notes after them.", "electron_barrier_eV": 0.15, "hole_barrier_eV": 1.19, "hse06_band_gap_eV": 1.34, "interface_energy_J_per_m2": -2.64, "values_are": "means over the cells", "cells_without_a_result": 0, "barrier_standard_error_eV": 0.14, "barrier_standard_error_is": "from the difference between a cell's two interfaces", "chemical_potentials_against_the_elements_eV": {"In": -0.38, "P": -0.38, "Sr": 0.0}, "cells": [{"contact_face": "(110)", "contact_strains_percent": [-3.2, -3.2], "area_angstrom2": 49.3, "formula": "In22P28Sr13", "electron_barrier_eV": 0.34, "hole_barrier_eV": 0.99, "interface_energy_J_per_m2": -2.86, "rough_electron_barriers_at_the_semiconductors_upper_and_lower_faces_from_the_field_in_its_middle_eV": [0.59, 0.09], "k_mesh": [4, 4, 1], "largest_force_eV_per_angstrom": 0.097, "relaxation_settled": true, "thickest_mixed_layer_angstrom": 6.0, "contact_atoms": 13, "contact_atoms_over_3.6_angstrom_from_the_semiconductors": 0, "structure_from_the_learned_potential": {"lattice_angstrom": [[4.174, 5.904, 0.0], [-4.174, 5.904, 0.0], [1.182, -0.937, 35.609]], "species": ["P", "In", "P", "P", "Sr", "Sr", "Sr", "P", "P", "In", "P", "In", "P", "In", "In", "In", "P", "P", "In", "In", "P", "P", "In", "In", "P", "P", "In", "In", "P", "P", "In", "In", "P", "P", "In", "In", "P", "P", "In", "In", "P", "P", "In", "In", "P", "P", "In", "P", "P", "In", "Sr", "Sr", "Sr", "Sr", "P", "P", "P", "Sr", "Sr", "Sr", "Sr", "Sr", "Sr"], "cartesian_positions_angstrom": [[-2.534, 5.596, -16.123], [-4.981, 6.279, -14.988], [-4.334, 7.427, -12.642], [-0.054, 7.741, -12.439], [2.214, 5.002, -11.917], [-2.102, 6.531, -10.607], [2.007, 8.336, -10.141], [0.062, 4.616, -9.636], [-0.022, 10.606, -9.519], [2.115, 3.57, -8.74], [-2.07, 7.369, -7.358], [0.101, 5.907, -7.314], [2.078, 7.483, -7.324], [4.096, 5.964, -7.27], [-2.087, 8.855, -5.218], [-2.087, 2.952, -5.218], [0.0, 10.331, -5.218], [0.0, 4.428, -5.218], [-4.174, 5.904, -3.131], [0.0, 5.904, -3.131], [-2.087, 7.38, -3.131], [2.087, 7.38, -3.131], [-2.087, 8.855, -1.044], [-2.087, 2.952, -1.044], [0.0, 10.331, -1.044], [0.0, 4.428, -1.044], [-4.174, 5.904, 1.044], [0.0, 5.904, 1.044], [-2.087, 7.38, 1.044], [2.087, 7.38, 1.044], [-2.087, 8.855, 3.131], [-2.087, 2.952, 3.131], [0.0, 10.331, 3.131], [0.0, 4.428, 3.131], [-4.174, 5.904, 5.218], [0.0, 5.904, 5.218], [-2.087, 7.38, 5.218], [2.087, 7.38, 5.218], [-2.092, 8.844, 7.306], [2.088, 8.864, 7.287], [-0.009, 10.319, 7.271], [0.008, 4.434, 7.337], [0.007, 5.912, 9.436], [4.151, 5.891, 9.326], [-2.118, 7.381, 9.422], [2.1, 7.391, 9.363], [2.06, 3.006, 11.508], [0.068, 4.564, 11.648], [-0.035, 10.313, 11.401], [2.098, 8.598, 11.621], [-2.196, 6.018, 12.557], [2.271, 5.833, 13.674], [-0.13, 9.024, 14.297], [-0.112, 2.892, 14.435], [-3.227, 5.839, 15.251], [1.666, 7.64, 16.02], [1.806, 3.703, 16.673], [-0.669, 6.026, 16.792], [4.029, 7.51, 17.669], [0.51, 9.748, 17.668], [1.512, 4.733, 19.508], [-0.919, 7.083, 21.194], [3.072, 8.291, 21.666]]}, "structure_relaxed_in_r2scan": {"lattice_angstrom": [[4.174, 5.904, 0.0], [-4.174, 5.904, 0.0], [1.119, -0.935, 35.509]], "species": ["P", "In", "P", "P", "Sr", "Sr", "Sr", "P", "P", "In", "P", "In", "P", "In", "In", "In", "P", "P", "In", "In", "P", "P", "In", "In", "P", "P", "In", "In", "P", "P", "In", "In", "P", "P", "In", "In", "P", "P", "In", "In", "P", "P", "In", "In", "P", "P", "In", "P", "P", "In", "Sr", "Sr", "Sr", "Sr", "P", "P", "P", "Sr", "Sr", "Sr", "Sr", "Sr", "Sr"], "cartesian_positions_angstrom": [[-2.462, 5.588, -16.072], [-4.88, 6.239, -14.87], [-4.319, 7.626, -12.545], [0.035, 7.364, -12.707], [2.037, 5.213, -11.924], [-2.089, 6.566, -10.694], [2.031, 8.35, -10.097], [0.006, 4.64, -9.579], [-0.059, 10.582, -9.611], [2.074, 3.561, -8.783], [-2.086, 7.367, -7.366], [0.074, 5.918, -7.306], [2.084, 7.449, -7.305], [4.098, 5.926, -7.31], [-2.087, 8.855, -5.218], [-2.087, 2.952, -5.218], [0.0, 10.331, -5.218], [0.0, 4.428, -5.218], [-4.174, 5.904, -3.131], [0.0, 5.904, -3.131], [-2.087, 7.38, -3.131], [2.087, 7.38, -3.131], [-2.087, 8.855, -1.044], [-2.087, 2.952, -1.044], [0.0, 10.331, -1.044], [0.0, 4.428, -1.044], [-4.174, 5.904, 1.044], [0.0, 5.904, 1.044], [-2.087, 7.38, 1.044], [2.087, 7.38, 1.044], [-2.087, 8.855, 3.131], [-2.087, 2.952, 3.131], [0.0, 10.331, 3.131], [0.0, 4.428, 3.131], [-4.174, 5.904, 5.218], [0.0, 5.904, 5.218], [-2.087, 7.38, 5.218], [2.087, 7.38, 5.218], [-2.102, 8.838, 7.329], [2.094, 8.865, 7.293], [-0.008, 10.304, 7.269], [-0.0, 4.44, 7.33], [0.014, 5.907, 9.443], [4.15, 5.865, 9.344], [-2.114, 7.373, 9.432], [2.099, 7.381, 9.339], [2.056, 2.986, 11.564], [0.061, 4.534, 11.644], [-0.042, 10.305, 11.434], [2.108, 8.545, 11.618], [-2.177, 5.964, 12.535], [2.262, 5.73, 13.893], [-0.015, 8.982, 14.265], [-0.021, 2.757, 14.389], [-3.23, 5.832, 15.255], [1.672, 7.641, 16.158], [1.778, 3.807, 16.574], [-0.641, 5.882, 16.717], [4.126, 7.63, 17.714], [0.452, 9.806, 17.631], [1.546, 5.025, 19.52], [-1.03, 7.185, 21.088], [3.024, 8.409, 21.647]]}}, {"contact_face": "(110)", "contact_strains_percent": [-3.2, -3.2], "area_angstrom2": 73.9, "formula": "In40P44Sr21", "electron_barrier_eV": -0.02, "hole_barrier_eV": 1.36, "interface_energy_J_per_m2": -2.7, "rough_electron_barriers_at_the_semiconductors_upper_and_lower_faces_from_the_field_in_its_middle_eV": [0.33, -0.37], "depth_of_the_deepest_atom_whose_bonding_differs_from_the_bulks_angstrom": 4.0, "k_mesh": [4, 4, 1], "largest_force_eV_per_angstrom": 0.091, "relaxation_settled": true, "thickest_mixed_layer_angstrom": 7.8, "contact_atoms": 21, "contact_atoms_over_3.6_angstrom_from_the_semiconductors": 0, "structure_from_the_learned_potential": {"lattice_angstrom": [[4.174, 5.904, 0.0], [-8.349, 5.904, 0.0], [0.535, -2.907, 40.179]], "species": ["P", "P", "In", "P", "Sr", "In", "P", "Sr", "In", "Sr", "Sr", "Sr", "P", "P", "In", "Sr", "In", "Sr", "P", "P", "P", "In", "In", "P", "P", "In", "In", "P", "In", "In", "In", "In", "P", "P", "P", "In", "In", "In", "P", "P", "P", "In", "In", "In", "P", "P", "P", "In", "In", "In", "P", "P", "P", "In", "In", "In", "P", "P", "P", "In", "In", "In", "P", "P", "P", "P", "P", "In", "In", "P", "In", "In", "In", "In", "P", "P", "P", "In", "P", "In", "In", "In", "Sr", "Sr", "P", "P", "Sr", "Sr", "Sr", "P", "P", "In", "P", "P", "In", "Sr", "Sr", "Sr", "P", "Sr", "Sr", "Sr", "Sr", "Sr", "Sr"], "cartesian_positions_angstrom": [[-4.252, 5.471, -17.787], [-5.661, 9.428, -17.855], [-2.907, 3.606, -16.454], [-0.47, 7.357, -15.614], [-3.467, 6.973, -14.906], [2.354, 3.791, -15.227], [-3.344, 10.265, -14.967], [-1.666, 1.288, -14.623], [-6.868, 6.759, -13.521], [-0.428, 5.0, -13.429], [-4.99, 3.522, -13.453], [-4.523, 9.804, -12.251], [-2.295, 2.946, -12.256], [-2.419, 7.366, -11.6], [-5.12, 6.573, -11.264], [-0.223, 1.68, -10.52], [-2.159, 4.805, -10.468], [0.34, 7.598, -10.048], [0.331, 4.642, -9.724], [-4.518, 4.718, -9.489], [-4.225, 10.66, -9.398], [-2.424, 8.945, -9.34], [-5.937, 8.805, -9.344], [-2.087, 1.645, -7.491], [-2.03, 7.347, -7.37], [0.173, 5.813, -7.304], [-4.201, 5.935, -7.253], [-6.284, 7.42, -7.252], [-0.093, 0.115, -7.154], [-2.087, 8.855, -5.218], [-6.262, 8.855, -5.218], [-2.087, 2.952, -5.218], [-4.174, 4.428, -5.218], [-4.174, 10.331, -5.218], [0.0, 4.428, -5.218], [-4.174, 5.904, -3.131], [-4.174, 11.807, -3.131], [0.0, 5.904, -3.131], [-2.087, 7.38, -3.131], [-6.262, 7.38, -3.131], [2.087, 7.38, -3.131], [-2.087, 8.855, -1.044], [-6.262, 8.855, -1.044], [-2.087, 2.952, -1.044], [-4.174, 4.428, -1.044], [-4.174, 10.331, -1.044], [0.0, 4.428, -1.044], [-4.174, 5.904, 1.044], [-8.349, 5.904, 1.044], [0.0, 5.904, 1.044], [-2.087, 7.38, 1.044], [-6.262, 7.38, 1.044], [2.087, 7.38, 1.044], [-2.087, 8.855, 3.131], [-6.262, 8.855, 3.131], [-2.087, 2.952, 3.131], [-4.174, 4.428, 3.131], [-4.174, 10.331, 3.131], [0.0, 4.428, 3.131], [-4.174, 5.904, 5.218], [-8.349, 5.904, 5.218], [0.0, 5.904, 5.218], [-2.087, 7.38, 5.218], [-6.262, 7.38, 5.218], [2.087, 7.38, 5.218], [-4.176, 10.327, 7.265], [-4.148, 4.346, 7.291], [-2.107, 8.831, 7.302], [2.058, 3.004, 7.279], [-0.032, 4.484, 7.327], [-2.037, 2.89, 7.367], [-4.236, 5.833, 9.328], [-8.208, 5.773, 9.399], [-0.058, 5.975, 9.416], [-6.228, 7.402, 9.329], [-2.218, 7.468, 9.516], [2.157, 7.306, 9.517], [-2.763, 9.606, 11.081], [-4.473, 4.438, 11.56], [-2.323, 2.861, 11.664], [0.322, 4.35, 11.63], [-6.361, 7.961, 11.853], [-2.4, 6.324, 12.41], [3.452, 5.731, 12.793], [-3.641, 8.949, 13.518], [0.574, 6.462, 13.349], [-0.627, 9.001, 14.292], [-0.254, 3.835, 14.913], [-5.458, 6.798, 14.68], [-2.906, 5.111, 15.459], [0.05, 0.944, 15.48], [1.653, 6.738, 15.804], [-4.62, 5.035, 16.886], [1.338, 4.815, 17.535], [-2.85, 3.062, 17.604], [-4.136, 9.99, 16.515], [0.631, 2.044, 18.145], [-1.585, 6.344, 17.812], [-4.711, 7.047, 17.866], [1.508, 6.616, 20.138], [-4.702, 4.525, 20.028], [-4.66, 8.651, 20.34], [-1.736, 6.112, 22.608], [-2.115, 9.745, 23.302], [0.493, 2.125, 22.717]]}, "structure_relaxed_in_r2scan": {"lattice_angstrom": [[4.174, 5.904, 0.0], [-8.349, 5.904, 0.0], [0.421, -2.901, 40.403]], "species": ["P", "P", "In", "P", "Sr", "In", "P", "Sr", "In", "Sr", "Sr", "Sr", "P", "P", "In", "Sr", "In", "Sr", "P", "P", "P", "In", "In", "P", "P", "In", "In", "P", "In", "In", "In", "In", "P", "P", "P", "In", "In", "In", "P", "P", "P", "In", "In", "In", "P", "P", "P", "In", "In", "In", "P", "P", "P", "In", "In", "In", "P", "P", "P", "In", "In", "In", "P", "P", "P", "P", "P", "In", "In", "P", "In", "In", "In", "In", "P", "P", "P", "In", "P", "In", "In", "In", "Sr", "Sr", "P", "P", "Sr", "Sr", "Sr", "P", "P", "In", "P", "P", "In", "Sr", "Sr", "Sr", "P", "Sr", "Sr", "Sr", "Sr", "Sr", "Sr"], "cartesian_positions_angstrom": [[-4.281, 5.444, -17.858], [-5.464, 9.476, -17.906], [-2.932, 3.819, -16.274], [-0.484, 7.362, -15.687], [-3.521, 7.007, -15.057], [2.381, 3.786, -15.278], [-3.296, 10.441, -14.966], [-1.737, 1.24, -14.679], [-6.896, 6.877, -13.541], [-0.571, 4.902, -13.685], [-4.966, 3.513, -13.481], [-4.515, 9.818, -12.277], [-2.287, 2.87, -12.238], [-2.461, 7.455, -11.612], [-5.112, 6.594, -11.235], [-0.224, 1.695, -10.507], [-2.15, 4.817, -10.558], [0.31, 7.554, -10.076], [0.264, 4.618, -9.64], [-4.472, 4.701, -9.496], [-4.222, 10.668, -9.41], [-2.409, 8.976, -9.357], [-5.957, 8.844, -9.322], [-2.106, 1.643, -7.478], [-2.044, 7.37, -7.37], [0.142, 5.817, -7.298], [-4.196, 5.926, -7.273], [-6.282, 7.408, -7.244], [-0.105, 0.111, -7.167], [-2.087, 8.855, -5.218], [-6.262, 8.855, -5.218], [-2.087, 2.952, -5.218], [-4.174, 4.428, -5.218], [-4.174, 10.331, -5.218], [0.0, 4.428, -5.218], [-4.174, 5.904, -3.131], [-4.174, 11.807, -3.131], [0.0, 5.904, -3.131], [-2.087, 7.38, -3.131], [-6.262, 7.38, -3.131], [2.087, 7.38, -3.131], [-2.087, 8.855, -1.044], [-6.262, 8.855, -1.044], [-2.087, 2.952, -1.044], [-4.174, 4.428, -1.044], [-4.174, 10.331, -1.044], [0.0, 4.428, -1.044], [-4.174, 5.904, 1.044], [-8.349, 5.904, 1.044], [0.0, 5.904, 1.044], [-2.087, 7.38, 1.044], [-6.262, 7.38, 1.044], [2.087, 7.38, 1.044], [-2.087, 8.855, 3.131], [-6.262, 8.855, 3.131], [-2.087, 2.952, 3.131], [-4.174, 4.428, 3.131], [-4.174, 10.331, 3.131], [0.0, 4.428, 3.131], [-4.174, 5.904, 5.218], [-8.349, 5.904, 5.218], [0.0, 5.904, 5.218], [-2.087, 7.38, 5.218], [-6.262, 7.38, 5.218], [2.087, 7.38, 5.218], [-4.172, 10.332, 7.239], [-4.154, 4.363, 7.284], [-2.109, 8.837, 7.308], [2.068, 2.999, 7.301], [-0.029, 4.476, 7.313], [-2.042, 2.898, 7.37], [-4.248, 5.874, 9.326], [-8.195, 5.788, 9.379], [-0.081, 5.948, 9.433], [-6.234, 7.462, 9.377], [-2.219, 7.495, 9.502], [2.148, 7.278, 9.469], [-2.747, 9.653, 11.051], [-4.447, 4.442, 11.513], [-2.357, 2.828, 11.614], [0.368, 4.33, 11.644], [-6.266, 7.963, 11.949], [-2.385, 6.356, 12.403], [3.498, 5.827, 12.796], [-3.666, 8.992, 13.449], [0.61, 6.508, 13.36], [-0.58, 9.069, 14.278], [-0.201, 3.854, 14.917], [-5.385, 6.838, 14.782], [-2.816, 5.346, 15.29], [0.09, 0.943, 15.488], [1.699, 6.812, 15.887], [-4.376, 4.954, 16.836], [1.413, 4.766, 17.528], [-3.344, 2.705, 17.93], [-4.062, 10.005, 16.513], [0.536, 2.023, 18.189], [-1.59, 6.088, 17.858], [-4.701, 6.893, 17.927], [1.482, 6.488, 20.381], [-4.703, 4.518, 20.179], [-4.626, 8.575, 20.309], [-1.767, 6.178, 22.811], [-2.258, 9.826, 23.39], [0.526, 2.145, 22.783]]}}, {"contact_face": "(100)", "contact_strains_percent": [2.6, -3.2], "area_angstrom2": 73.9, "formula": "In39P40Sr21", "electron_barrier_eV": 0.13, "hole_barrier_eV": 1.21, "interface_energy_J_per_m2": -2.37, "k_mesh": [4, 2, 1], "largest_force_eV_per_angstrom": 0.112, "relaxation_settled": true, "thickest_mixed_layer_angstrom": 6.7, "contact_atoms": 21, "contact_atoms_over_3.6_angstrom_from_the_semiconductors": 0, "structure_from_the_learned_potential": {"lattice_angstrom": [[0.0, 5.904, 0.0], [-12.523, 0.0, 0.0], [-2.179, 2.489, 38.476]], "species": ["P", "P", "P", "In", "In", "P", "Sr", "P", "In", "In", "P", "Sr", "Sr", "Sr", "P", "In", "In", "P", "P", "P", "In", "In", "In", "In", "P", "In", "In", "P", "P", "In", "In", "In", "P", "P", "P", "In", "In", "In", "P", "P", "P", "In", "In", "In", "P", "P", "P", "In", "In", "In", "P", "P", "P", "In", "In", "In", "P", "P", "P", "In", "In", "In", "P", "P", "P", "P", "In", "In", "P", "P", "In", "In", "In", "P", "P", "In", "Sr", "In", "In", "Sr", "Sr", "Sr", "P", "Sr", "In", "P", "P", "Sr", "Sr", "Sr", "Sr", "P", "Sr", "Sr", "Sr", "Sr", "Sr", "Sr", "Sr", "Sr"], "cartesian_positions_angstrom": [[-7.861, 2.286, -17.905], [-1.632, 1.848, -17.497], [-5.048, 4.848, -16.83], [-7.875, 2.478, -15.227], [-11.327, 4.802, -15.535], [-5.98, 4.225, -14.942], [-1.163, 1.79, -14.567], [-0.798, 4.734, -13.755], [-10.354, 1.549, -14.272], [-6.483, 0.506, -13.654], [-3.935, 1.189, -13.383], [-3.754, 4.165, -12.766], [-10.481, 4.387, -12.258], [-0.721, 0.67, -11.169], [-10.282, 1.442, -11.555], [-7.75, 0.64, -11.154], [-4.239, 1.255, -10.828], [-4.276, 4.756, -9.599], [0.003, 4.298, -9.516], [-8.312, 4.492, -9.52], [-2.313, 3.036, -9.409], [-6.292, 2.872, -9.499], [-10.38, 2.89, -9.273], [-0.027, 5.809, -7.365], [-10.424, 1.38, -7.278], [-4.19, 5.947, -7.286], [-8.292, 5.867, -7.319], [-2.079, 1.499, -7.326], [-6.267, 1.534, -7.296], [-10.436, 2.952, -5.218], [-6.262, 2.952, -5.218], [-2.087, 2.952, -5.218], [0.0, 4.428, -5.218], [-8.349, 4.428, -5.218], [-4.174, 4.428, -5.218], [-8.349, 0.0, -3.131], [-4.174, 0.0, -3.131], [0.0, 0.0, -3.131], [-10.436, 1.476, -3.131], [-6.262, 1.476, -3.131], [-2.087, 1.476, -3.131], [-6.262, 2.952, -1.044], [-2.087, 2.952, -1.044], [-10.436, 2.952, -1.044], [-8.349, 4.428, -1.044], [-4.174, 4.428, -1.044], [0.0, 4.428, -1.044], [-4.174, 0.0, 1.044], [0.0, 0.0, 1.044], [-8.349, 0.0, 1.044], [-6.262, 1.476, 1.044], [-2.087, 1.476, 1.044], [-10.436, 1.476, 1.044], [-2.087, 2.952, 3.131], [-10.436, 2.952, 3.131], [-6.262, 2.952, 3.131], [-4.174, 4.428, 3.131], [0.0, 4.428, 3.131], [-8.349, 4.428, 3.131], [0.0, 0.0, 5.218], [-8.349, 0.0, 5.218], [-4.174, 0.0, 5.218], [-2.087, 1.476, 5.218], [-10.436, 1.476, 5.218], [-6.262, 1.476, 5.218], [0.015, 4.386, 7.228], [-2.169, 3.032, 7.243], [-10.441, 2.816, 7.305], [-8.373, 4.378, 7.358], [-4.215, 4.51, 7.319], [-6.233, 2.825, 7.507], [-0.457, 0.096, 9.121], [-8.167, 0.322, 9.132], [-10.586, 1.32, 9.546], [-2.056, 2.01, 9.597], [-3.896, 5.873, 9.491], [-10.625, 4.202, 10.273], [-6.08, 1.74, 10.188], [-1.744, 4.313, 11.175], [-6.039, 4.612, 11.871], [-0.148, 1.308, 12.125], [-3.606, 1.688, 12.365], [-8.87, 4.626, 12.547], [-8.694, 1.642, 12.634], [-11.16, 4.092, 13.708], [-4.98, 4.31, 14.714], [-1.898, 1.399, 14.954], [-1.914, 4.358, 14.697], [-11.361, 1.21, 15.464], [-7.889, 4.425, 15.351], [-5.166, 1.366, 15.608], [-8.426, 1.489, 15.989], [-1.668, 1.43, 17.921], [-10.755, 4.14, 17.855], [-7.914, 1.093, 18.834], [-4.556, 4.293, 18.149], [-0.74, 4.525, 20.933], [-10.324, 1.898, 21.639], [-6.904, 4.363, 22.001], [-4.18, 1.389, 21.494]]}, "structure_relaxed_in_r2scan": {"lattice_angstrom": [[0.0, 5.904, 0.0], [-12.523, 0.0, 0.0], [-2.169, 2.548, 38.472]], "species": ["P", "P", "P", "In", "In", "P", "Sr", "P", "In", "In", "P", "Sr", "Sr", "Sr", "P", "In", "In", "P", "P", "P", "In", "In", "In", "In", "P", "In", "In", "P", "P", "In", "In", "In", "P", "P", "P", "In", "In", "In", "P", "P", "P", "In", "In", "In", "P", "P", "P", "In", "In", "In", "P", "P", "P", "In", "In", "In", "P", "P", "P", "In", "In", "In", "P", "P", "P", "P", "In", "In", "P", "P", "In", "In", "In", "P", "P", "In", "Sr", "In", "In", "Sr", "Sr", "Sr", "P", "Sr", "In", "P", "P", "Sr", "Sr", "Sr", "Sr", "P", "Sr", "Sr", "Sr", "Sr", "Sr", "Sr", "Sr", "Sr"], "cartesian_positions_angstrom": [[-7.817, 2.234, -17.901], [-1.609, 1.841, -17.501], [-5.016, 4.8, -16.779], [-7.808, 2.35, -15.247], [-11.387, 4.837, -15.497], [-5.992, 4.195, -14.901], [-1.17, 1.794, -14.555], [-0.846, 4.736, -13.769], [-10.34, 1.612, -14.259], [-6.435, 0.506, -13.636], [-3.885, 1.223, -13.311], [-3.783, 4.196, -12.804], [-10.518, 4.424, -12.191], [-0.787, 0.642, -11.175], [-10.346, 1.469, -11.59], [-7.807, 0.697, -11.141], [-4.183, 1.294, -10.76], [-4.258, 4.795, -9.626], [0.014, 4.304, -9.486], [-8.338, 4.497, -9.53], [-2.292, 3.068, -9.392], [-6.317, 2.861, -9.563], [-10.368, 2.871, -9.27], [-0.029, 5.817, -7.366], [-10.423, 1.375, -7.262], [-4.2, 5.956, -7.303], [-8.285, 5.857, -7.339], [-2.08, 1.504, -7.307], [-6.282, 1.544, -7.307], [-10.436, 2.952, -5.218], [-6.262, 2.952, -5.218], [-2.087, 2.952, -5.218], [0.0, 4.428, -5.218], [-8.349, 4.428, -5.218], [-4.174, 4.428, -5.218], [-8.349, 0.0, -3.131], [-4.174, 0.0, -3.131], [0.0, 0.0, -3.131], [-10.436, 1.476, -3.131], [-6.262, 1.476, -3.131], [-2.087, 1.476, -3.131], [-6.262, 2.952, -1.044], [-2.087, 2.952, -1.044], [-10.436, 2.952, -1.044], [-8.349, 4.428, -1.044], [-4.174, 4.428, -1.044], [0.0, 4.428, -1.044], [-4.174, 0.0, 1.044], [0.0, 0.0, 1.044], [-8.349, 0.0, 1.044], [-6.262, 1.476, 1.044], [-2.087, 1.476, 1.044], [-10.436, 1.476, 1.044], [-2.087, 2.952, 3.131], [-10.436, 2.952, 3.131], [-6.262, 2.952, 3.131], [-4.174, 4.428, 3.131], [0.0, 4.428, 3.131], [-8.349, 4.428, 3.131], [0.0, 0.0, 5.218], [-8.349, 0.0, 5.218], [-4.174, 0.0, 5.218], [-2.087, 1.476, 5.218], [-10.436, 1.476, 5.218], [-6.262, 1.476, 5.218], [0.003, 4.401, 7.238], [-2.168, 3.036, 7.252], [-10.456, 2.813, 7.322], [-8.396, 4.398, 7.373], [-4.226, 4.506, 7.293], [-6.248, 2.864, 7.487], [-0.493, 0.081, 9.186], [-8.163, 0.325, 9.18], [-10.595, 1.327, 9.554], [-2.103, 2.018, 9.612], [-3.87, 5.801, 9.509], [-10.646, 4.212, 10.307], [-6.026, 1.743, 10.153], [-1.853, 4.281, 11.142], [-5.969, 4.614, 11.863], [-0.178, 1.376, 12.179], [-3.614, 1.726, 12.388], [-8.718, 4.475, 12.467], [-8.798, 1.521, 12.58], [-11.086, 4.267, 13.694], [-4.945, 4.283, 14.749], [-1.891, 1.383, 14.908], [-1.855, 4.342, 14.714], [-11.318, 1.3, 15.45], [-7.889, 4.349, 15.307], [-5.173, 1.342, 15.603], [-8.378, 1.408, 16.038], [-1.67, 1.428, 17.906], [-10.744, 4.205, 17.848], [-7.896, 1.02, 18.884], [-4.556, 4.298, 18.147], [-0.72, 4.552, 20.963], [-10.289, 1.888, 21.674], [-6.908, 4.375, 22.043], [-4.173, 1.43, 21.433]]}}], "notes_on_the_results": {"notes": ["in cells 1 and 2 the two interfaces together are rich in the semiconductor's anions, as the search could choose among a face's endings and add atoms; a real contact with fewer to draw on could have another barrier", "in cells 1, 2 and 3 none of the contact's atoms is clear of the semiconductor's, so the Fermi level is the reacted layer's, which needn't be a metal", "the chemical potentials given are in the middle of the range that the two crystals allow; the search could add or remove atoms at those, as if from a reservoir, and the interface energy includes what that gained; had the two crystals been their only source, with pure elements left over, the same cells would give about −2.4 J/m², or less if those elements reacted in turn", "at electron barriers under 0.09 eV the Fermi level is inside r²SCAN's own conduction band, whose electrons may hold the barrier up", "in all of its cells the two crystals have mixed, so the interface isn't abrupt: the barrier there is that of the mixed layer found, and not of the contact's own crystal and face, and the interface energy includes the heat of that reaction, as far as this thin cell and short search let it go", "in cells 1 and 2 the thin contact has sheared, changed its structure or lost its order, as most atoms in its middle have left its crystal's sites, and the interface energy includes what that gained"]}, "run_times": ["structure search with the learned potential PET-MAD, 3 runs (63 to 105 atoms): 281 to 534 s each on 16 vCPUs (AMD EPYC, Intel Xeon).", "r²SCAN relaxation in our DFT code, 3 runs (63 to 105 atoms): 46 to 118 s each on 16 vCPUs (AMD EPYC, Intel Xeon).", "r²SCAN single point in our DFT code (63 atoms): 72 s on 16 vCPUs (AMD EPYC).", "r²SCAN single point in our DFT code, 2 runs (100 to 105 atoms): 62 to 107 s each on 16 vCPUs (AMD EPYC)."]}